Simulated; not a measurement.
{"formula": "Sr3Pb3Cu3O8Cl", "space_group": "Pm", "property": "magnetic ground state among collinear orders", "method": {"name": "r²SCAN+U+rVV10 (U = 3 eV on Cu)", "program": "dft", "known_error": "It can choose the wrong order, or give one to a crystal that really has none, and on three antiferromagnets of divalent Cu in our tests, r²SCAN with a U made the strongest coupling 1.3 to 1.9 times the measured one. Its competing phases and elements may have used any of our builds. Put on one zero, their energies agreed within 0.13 meV per atom in nine of ten, but about one magnetic run in fifty ended in another state."}, "notes": ["The moments are spins alone, and a site's is that within a sphere whose radius is about 0.4 of its atom's shortest bond.", "A label such as Cu2 counts that element's sites, in the structure's order.", "The values with spin–orbit coupling rest on a further run, with no atom moved and the spins started along c. All the others leave it out."], "caution": "Some of these results are doubtful; see the notes after them.", "values": {"magnetic_order": "antiferromagnetic", "kind_of_order_is_decided_in_this_method": true, "net_moment_μB_per_formula_unit": 0.0, "site_moments_μB": {"Cu2": [0.58, -0.58], "Cu3": [0.56, -0.56]}, "with_spin_orbit": {"sizes_of_spin_moments_μB": {"Cu": {"from": 0.0, "to": 0.58}}}, "without_it_on_the_same_k_points": {"sizes_of_spin_moments_μB": {"Cu": {"from": 0.0, "to": 0.58}}}, "list_of_orders": [{"order": "the ground state's order (spins opposed in all of the Cu2–Cu2 pairs at 3.82 Å, all of the Cu3–Cu3 pairs at 3.82 Å, all of the Cu2–Cu2 pairs at 3.85 Å, all of the Cu2–Cu3 pairs at 7.32 Å and none at 12.28 Å)", "energy_meV_per_magnetic_atom": -94}, {"order": "spins opposed in all of the Cu2–Cu2 pairs at 3.82 Å, all of the Cu3–Cu3 pairs at 3.82 Å, all of the Cu2–Cu2 pairs at 3.85 Å, all of the Cu2–Cu3 pairs at 7.32 Å and all at 12.28 Å", "energy_meV_per_magnetic_atom": -93}, {"order": "spins opposed in none of the Cu2–Cu2 pairs at 3.82 Å, all of the Cu3–Cu3 pairs at 3.82 Å, all of the Cu2–Cu2 pairs at 3.85 Å, half of the Cu2–Cu3 pairs at 7.32 Å and half at 12.28 Å", "energy_meV_per_magnetic_atom": -79}, {"order": "parallel spins (0.4 μB on Cu)", "energy_meV_per_magnetic_atom": 0}]}, "structure": {"cell": {"a": 3.856, "b": 3.823, "c": 19.504, "beta": 91.03}, "sites": [["Sr", "1a", 0, 0, 0], ["Sr", "1a", 0.0357, 0, 0.3768], ["Sr", "1a", 0.0525, 0, 0.5515], ["Pb", "1a", 0.0174, 0, 0.1789], ["Pb", "1b", 0.5193, 0.5, 0.8668], ["Pb", "1b", 0.5355, 0.5, 0.6886], ["Cu", "1a", 0.0268, 0, 0.7792], ["Cu", "1b", 0.5094, 0.5, 0.0929], ["Cu", "1b", 0.5437, 0.5, 0.4633], ["O", "1a", 0.1411, 0, 0.6871], ["O", "1a", 0.511, 0, 0.1072], ["O", "1a", 0.5426, 0, 0.454], ["O", "1a", 0.9149, 0, 0.8725], ["O", "1b", 0.0106, 0.5, 0.1061], ["O", "1b", 0.043, 0.5, 0.455], ["O", "1b", 0.4958, 0.5, 0.9791], ["O", "1b", 0.5569, 0.5, 0.5806], ["Cl", "1b", 0.5279, 0.5, 0.2918]], "relaxed_in": "r²SCAN+U+rVV10 (U = 3 eV on Cu)", "starting_structure": "a calculated one from the Materials Project"}, "ground_state": {"method": "r²SCAN+U+rVV10", "program": "dft", "energy_above_hull_meV_per_atom": 22}, "notes_on_the_results": {"notes": ["By their coarse meshes of k-points, the list's energies can be several meV off.", "Spins are opposed in all of the Cu2–Cu2 pairs at 3.82 Å and in all of the Cu3–Cu3 pairs at 3.82 Å. The spins form (111) layers 1.1 to 1.6 Å apart, two up and two down. The pairs that O bridges at over 140° are Cu–O–Cu at 3.82 Å (163 to 169°) and 3.86 Å (165 to 170°), all opposed.", "This is the lowest state found from 15 collinear starts. The list's distances and energies, per magnetic atom, are from rougher runs with fewer k-points, on the structure relaxed from parallel spins. With the two compared states relaxed and with the full k-points, this state lies 107 meV per magnetic atom below parallel spins. The list leaves out further states, from −71 up. The atoms that count as magnetic here are 2/3 of the Cu.", "The electrons with a U may settle in several states, and this is the lowest that a search found in this cell.", "The crystal comes out as a metal with its U, which suits insulators: a U favours moments, and an order of charges or orbitals that would open a gap can be missed."]}}